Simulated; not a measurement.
{"formula": "Sr2Cu4ZnGa3", "space_group": "P-4m2", "property": "plasma frequency and Fermi velocity", "method": {"name": "r²SCAN", "program": "The DFT code and BoltzTraP2 26.3.1", "known_error": "In our tests on 28 metals, its plasma frequencies missed the measured ones by 13% in the median and were mostly too high, most of all in the magnets Fe and FeSn, at 1.7 and 2.6 times the measured."}, "notes": ["BoltzTraP2 interpolated the bands from 276 irreducible k-points. The sums over the Fermi surface are at 300 K, without spin–orbit coupling. The plasma frequency is Drude's, unscreened. All electrons are taken to have one mean free path λ, which isn't calculated. Correlations that make electrons heavier are left out."], "structure": {"cell": {"a": 4.359, "c": 9.869}, "sites": [["Sr", "2g", 0, 0.5, 0.2476], ["Cu", "1a", 0, 0, 0], ["Cu", "1b", 0.5, 0.5, 0], ["Cu", "2g", 0, 0.5, 0.6254], ["Zn", "1c", 0.5, 0.5, 0.5], ["Ga", "1d", 0, 0, 0.5], ["Ga", "2g", 0, 0.5, 0.8815]], "relaxed_in": "r²SCAN", "starting_structure": "a calculated one from the Alexandria database"}, "values": {"plasma_frequency_eV": 5.03, "rms_fermi_velocity_1e5_m_per_s": 6.16, "resistivity_times_mean_free_path_1e-16_ohm_m2": 13.0, "lowest_plasma_frequency_eV": 4.47, "highest_plasma_frequency_eV": 5.29, "resistivity_times_mean_free_path_along_best_axis_1e-16_ohm_m2": 11.3, "resistivity_times_mean_free_path_along_worst_axis_1e-16_ohm_m2": 18.8}, "ground_state": {"method": "r²SCAN", "program": "dft", "energy_above_hull_meV_per_atom": 53, "magnetic_order": "none"}, "notes_on_the_results": {"notes": ["The plasma frequency is 5.29 eV in the ab plane and 4.47 along c, with a root mean square of 5.03. On their own k-mesh, these sums have 0.48 states per eV and atom at the Fermi level.", "The resistivity times λ is 11.3 × 10⁻¹⁶ Ω m² in the ab plane and 18.8 along c, with a harmonic mean of 13.0."]}, "run_times": {"this_property": ["r²SCAN single point with band energies (10 atoms, 256 k-points, bands at 50 k-points): 38 s on 4 vCPUs (AMD EPYC).", "r²SCAN single point with band energies, 4 runs (10 atoms, 256 k-points): from 13 s (bands at 276 k-points) to 39 s (bands at 320 k-points) on 16 vCPUs (AMD EPYC), summing to 1.8 min.", "BoltzTraP2, band interpolation and Boltzmann transport, 3 runs (10 atoms, 8 bands): from 7 s (276 irreducible k-points) to 10 s (50 irreducible k-points) on 4 vCPUs (AMD EPYC), summing to 26 s.", "Together these used 32 vCPU-minutes."]}}